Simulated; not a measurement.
{"formula": "YRuB2", "space_group": "Pnma", "property": "surface energy and work function", "of": {"face": "(0 0 1)", "termination": "Ru, with Y at 0.12 Å beneath it as cut"}, "method": {"name": "r²SCAN on a slab", "program": "dft", "known_error": "In our r²SCAN tests, work functions were 0.2 eV too low on average and up to 0.7 (37 faces of 16 crystals), and five elements' mean surface energies within 21% of measurement; compounds' are untested."}, "notes": ["The surface stress is rough: in our test on one face of a metal, it went from 0.8 to 1.9 N/m with the mesh and the thickness.", "The cut breaks 25.5 Y–B (2.68 to 2.69 Å), 25.5 Y–Ru (3.05 to 3.45 Å), 12.8 Ru–B (2.27 Å), 6.4 Ru–Ru (3.07 Å) and 6.4 Y–Y (3.15 Å) bonds per nm², for the two new faces together.", "The slab is bare and stoichiometric. A learned potential (PET-OMat) chose its cut and starting positions, from which r²SCAN relaxed it. A reconstruction may have been missed, and no other thickness was tried."], "values": {"surface_energy_J_per_m2": 2.48, "work_function_eV": 3.03, "tensile_surface_stress_averaged_over_directions_N_per_m": 1.7, "outer_atoms_move_out_from_slab_middle_A": {"Ru": -0.23}}, "structure": {"cell": {"a": 5.9, "b": 5.308, "c": 6.353}, "sites": [["Y", "4c", 0.0106, 0.25, 0.1635], ["Ru", "4c", 0.1814, 0.25, 0.682], ["B", "8d", 0.1304, 0.5847, 0.4608]], "relaxed_in": "r²SCAN", "starting_structure": "a calculated one from the Materials Project", "slab": {"atoms": 32, "thickness_A": 12.7, "surface_cell": {"a": 5.31, "b": 5.9, "gamma": 90.0}}}, "ground_state": {"method": "r²SCAN", "program": "dft", "energy_above_hull_meV_per_atom": 2, "magnetic_order": "none"}, "run_times": {"this_property": ["The learned potential PET-OMat, first guess at the structure, which DFT may not use (16 atoms): 12 s on 4 vCPUs (AMD EPYC).", "The learned potential PET-OMat, screening and relaxations of candidate slabs, 3 runs (at most 112 atoms): from 42 s (1 face) to 3.0 min (14 faces) on 16 vCPUs (AMD EPYC), summing to 4.8 min.", "r²SCAN relaxation in a fixed cell, 4 runs (cell with vacuum): from 40 s (32 atoms, 42 k-points, 9 steps) to 63 s (32 atoms, 49 k-points, 7 steps) on 16 vCPUs (AMD EPYC), summing to 3.5 min.", "r²SCAN single point, 7 runs: from 17 s (16 atoms, 1,089 k-points) to 65 s (32 atoms, 110 k-points, cell with vacuum) on 16 vCPUs (AMD EPYC), summing to 4.0 min.", "Together these used 3.3 vCPU-hours.", "These runs were for 4 cuts of its faces together."]}}